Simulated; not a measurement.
{"formula": "Fe2VAl", "space_group": "Fm-3m", "property": "band gap under pressure", "method": {"name": "r²SCAN, from cells of slightly less and more volume with the shape and atoms relaxed, at 0 K", "program": "dft", "known_error": "In our tests of r²SCAN on nine mostly stiff crystals without moments, the gap's dE/d ln V was on average 1.0 eV from the measured one and its dE/dP 7 meV per GPa, though a soft crystal's error per GPa can be many times that."}, "notes": ["The remaining notes are on the crystal's structure and ground state.", "In an intermetallic compound, boride, carbide or silicide of a transition metal, the gap in r²SCAN can be too wide as well as too narrow."], "caution": "Some of these results are doubtful; see the notes after them.", "structure": {"cell": {"a": 5.657}, "sites": [["Fe", "8c", 0.25, 0.25, 0.25], ["V", "4a", 0, 0, 0], ["Al", "4b", 0.5, 0.5, 0.5]], "relaxed_in": "r²SCAN", "starting_structure": "a calculated one from the Materials Project"}, "values": {"gap_slope_with_pressure_meV_per_GPa": -4.0, "gap_slope_with_log_volume_eV": 0.96, "least_direct_gap_slope_with_log_volume_eV": 0.83, "hydrostatic_bulk_modulus_GPa": 239}, "ground_state": {"method": "r²SCAN", "program": "dft", "energy_above_hull_meV_per_atom": 0, "band_gap_eV": 0.17, "magnetic_order": "none"}, "notes_on_the_results": {"notes": ["With 1% less and more volume (steps of 0.01 in ln V), and the shape and atoms relaxed, the pressure changes by +2.44 and −2.34 GPa, which is a bulk modulus of 239 GPa.", "The r²SCAN gap changes by −10 meV when squeezed and by +9 meV when stretched, so dE/d ln V is 0.96 eV and dE/dP is −4.0 meV per GPa.", "The least direct gap changes by −9 meV when squeezed and by +8 meV when stretched, so its dE/d ln V is 0.83 eV and its dE/dP is −3.5 meV per GPa.", "A slope of under 1 eV in the volume is within the method's error, so even its sign is unsure."]}, "run_times": {"this_property": ["r²SCAN relaxation in a fixed cell, 3 runs (4 atoms, 9×9×9 k-mesh, 1 step): 2 s each on 4 vCPUs (AMD EPYC), summing to 6 s.", "r²SCAN single point with band energies, 2 runs (4 atoms, 8×8×8 k-mesh): 2 s (bands at 109 k-points) and 2 s (bands at 97 k-points) on 4 vCPUs (AMD EPYC).", "Together these used 40 vCPU-seconds."]}}